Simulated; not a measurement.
{"formula": "CoCr3P6Te2O24", "space_group": "P1", "property": "band gap", "method": {"name": "HSE06, without phonons or spin–orbit coupling, but for the values that name the coupling", "program": "dft", "known_error": "In our tests on 44 magnetic insulators of 3d metals, HSE06 missed the measured gap, mostly an edge of absorption, by 0.7 eV on average, and was usually too wide."}, "notes": ["The least direct gap is taken within one spin.", "That is with the moments along c, and is only an estimate, since a magnet's band edges may be other states in the two methods.", "Coordinates of k are in the reciprocal axes of the conventional cell.", "The remaining notes are on the crystal's structure and ground state.", "r²SCAN+U can choose the wrong magnetic order, or give one to a crystal that really has none.", "With a U, an order of the d orbitals can distort a crystal far more than it really does."], "caution": "The crystal's structure or ground state is in some doubt; see the notes after the results.", "values": {"band_gap_eV": 2.06, "gap_type": "between opposite spins", "valence_top_at": "Γ", "conduction_bottom_at": "zone-boundary point k = (0.5, 0, 0)", "least_direct_gap_eV": 2.54, "least_direct_gap_at": "Γ", "band_gap_with_spin_orbit_eV": 1.94, "sizes_of_the_largest_moments_within_atomic_spheres_μB": {"Co": 2.51, "Cr": 2.47, "Te": 0.18}}, "structure": {"cell": {"a": 8.464, "b": 8.479, "c": 8.695, "alpha": 61.33, "beta": 61.93, "gamma": 60.19}, "sites": [["Co", "1a", 0, 0, 0], ["Cr", "1a", 0.1919, 0.1864, 0.4449], ["Cr", "1a", 0.4892, 0.4775, 0.5472], ["Cr", "1a", 0.7025, 0.684, 0.925], ["P", "1a", 0.0899, 0.7787, 0.7599], ["P", "1a", 0.2989, 0.5774, 0.2546], ["P", "1a", 0.396, 0.0725, 0.7446], ["P", "1a", 0.5767, 0.8731, 0.2458], ["P", "1a", 0.8008, 0.378, 0.7434], ["P", "1a", 0.8624, 0.2955, 0.2571], ["Te", "1a", 0.334, 0.3422, 0.9671], ["Te", "1a", 0.8612, 0.8516, 0.4308], ["O", "1a", 0.0168, 0.288, 0.3045], ["O", "1a", 0.0397, 0.7835, 0.948], ["O", "1a", 0.0883, 0.7421, 0.2496], ["O", "1a", 0.1303, 0.9487, 0.5977], ["O", "1a", 0.2431, 0.0237, 0.9192], ["O", "1a", 0.2857, 0.4049, 0.2496], ["O", "1a", 0.2912, 0.595, 0.7499], ["O", "1a", 0.2996, 0.5555, 0.4375], ["O", "1a", 0.3754, 0.1152, 0.5637], ["O", "1a", 0.3918, 0.265, 0.7474], ["O", "1a", 0.3946, 0.0538, 0.25], ["O", "1a", 0.4502, 0.6422, 0.0865], ["O", "1a", 0.556, 0.7015, 0.414], ["O", "1a", 0.5974, 0.9283, 0.7448], ["O", "1a", 0.6525, 0.3693, 0.6941], ["O", "1a", 0.6533, 0.8427, 0.064], ["O", "1a", 0.6686, 0.3158, 0.4015], ["O", "1a", 0.7316, 0.9222, 0.2598], ["O", "1a", 0.7341, 0.5829, 0.746], ["O", "1a", 0.7989, 0.2322, 0.9331], ["O", "1a", 0.8569, 0.4368, 0.0678], ["O", "1a", 0.9282, 0.0804, 0.2539], ["O", "1a", 0.9494, 0.7272, 0.7448], ["O", "1a", 0.9966, 0.3432, 0.5976]], "relaxed_in": "r²SCAN+U (U = 2.3 eV on Co and 1 eV on Cr)", "starting_structure": "a calculated one from the Materials Project"}, "ground_state": {"method": "r²SCAN+U", "program": "dft", "energy_above_hull_meV_per_atom": 91, "band_gap_eV": 1.32, "band_gap_with_spin_orbit_eV": 1.2, "magnetic_order": "ferrimagnetic", "kind_of_order_is_decided_in_this_method": false}, "notes_on_the_results": {"notes": ["The valence top is in the majority spin, and the conduction bottom in the other.", "The gap with spin–orbit coupling is HSE06's, less the 0.12 eV that the coupling takes from the gap in r²SCAN+U on this structure.", "The remaining notes are on the crystal's structure and ground state.", "The crystal's relaxation moved far from the starting structure.", "The crystal's relaxation began in space group R3 with 36 atoms in the primitive cell, and didn't keep that symmetry.", "The magnetic order is undecided, since the lowest states are too close to rank with confidence.", "The ground state's band edges weren't searched for again with spin–orbit coupling, so its gap with that may be too wide."]}, "run_times": {"this_property": ["HSE06 single point with band energies (36 atoms, 3×3×3 k-mesh, bands at 8 k-points, spin-polarised): 2.9 min on 32 vCPUs (AMD EPYC)."]}}